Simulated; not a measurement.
{"material": "amorphous SiO₂/largely crystalline HfO₂ with an oxide layer of Cs", "family": "dipole layers between amorphous silica and largely crystalline hafnia", "design": {"dopant": "Cs", "codopant": null, "share": 50}, "added_cations_1e14_per_cm2": {"Cs": 7.26}, "method": "Learned potentials made this structure. NEP89 quenched the two films, and PET-MAD relaxed them, and then, with every mass set to 25 u, melted the middle of the stack at 5000 K, held it at 3200 K for 4.5 ps, cooled it to 1400 K in 9 ps and then to 100 K, and relaxed it. r²SCAN at 500 eV (PAW, Γ point, dipole correction) then relaxed it for up to 12 steps, towards 0.12 eV/Å. Atoms tagged 0 stayed where the potentials put them, and those tagged 2 moved as one body. The undoped stacks' and crystalline oxides' values were calculated beforehand in the DFT code, with the same PAW files. A threshold shift is the vacuum step of a blank, which is the same stack with a layer of HfO₂, less this stack's.", "check_against_measurements": "This method missed its check: for six elements, differences between mean shifts were 0.32 V off, where 0.25 was allowed and predicting no change gives 0.44. That supports a large change's direction, and not its size. The other quantities are unchecked. No measured shift was compared for Cs.", "limits": "There is no silicon channel, gate metal or fixed charge, and the layer was put at the interface by hand. The potentials have no explicit long-range electrostatics. PET-MAD's energies favour large dipoles more than r²SCAN's do, so it probably exaggerates differences between layers. The slab's free faces can set its gap. The melt's height is fixed by an assumed volume for each oxide, which the added thickness mostly repeats.", "note": "This is one small glass. Its step scatters from glass to glass by 0.6 to 1.2 V, depending on the layer, so only the mean of many is a prediction. A state's shares are as the DFT code divides it among the atoms, and another division would give other shares.", "zero_of_the_shifts": "The blank only adds HfO₂ to HfO₂, which should shift nothing, yet its vacuum step lies 0.26 ± 0.05 V from that of the stack with no layer, for an unknown cause. So the zero of these shifts is unsure by about that much, and those from the blank were mostly more negative than the measured ones.", "threshold_shift_of_all_cells_V": {"mean": -2.41, "standard_error": 0.131, "cells": 118, "mean_from_the_stack_with_no_layer": -2.133}, "r2SCAN": {"vacuum_step_hafnia_less_silica_eV": -0.28, "slab_gap_eV": 3.673, "highest_filled_state_shares": {"Si": 0.0, "O": 0.91, "Hf": 0.05, "Cs": 0.03}, "lowest_empty_state_shares": {"Si": 0.04, "O": 0.48, "Hf": 0.12, "Cs": 0.35}, "threshold_shift_V": -1.573, "largest_force_left_eV_per_angstrom": 0.109, "dopants": {"Cs": {"effective_coordination_number": 5.03, "oxygen_bond_angstrom": 3.042, "share_of_its_oxygens_on_Si": 0.62, "share_of_its_oxygens_on_Hf": 0.45}}, "Si_O_Si_bridges": 44, "oxygens_on_one_Si": 8, "O_O_bonds": 0}, "structure_from_the_learned_potentials": {"cell_angstrom": [10.5, 10.5, 30.0], "elements": "Si Si Si O O O O O Si O O O O O O O O O Si O Si O O O Si O O O O O Si O Si O O Si Si O Si Si Si O O O Si O O O Si O O Si O Si Si O O O O O O O O Si O O O Si Si O Si Si Hf O O Hf Hf O Hf O O O O O O Hf O Hf O Hf Hf O O Hf Hf O O O O Hf O O Hf O O O O Hf Hf Hf O Hf O O O O O Hf O O O O O Hf O Hf Hf O Hf O O O Hf O Hf O O O O O Hf O O O O O O Cs Cs O Cs Cs Cs Cs Cs Cs", "tags": "101000110010010110110100101010110101100011110110011011010001100101011000122122212221121222221212122211121121112211112121112121221111222221211121111111111111", "positions_angstrom": [[4.698, 8.335, 11.072], [5.356, 6.507, 5.644], [5.453, 1.824, 8.991], [4.18, 5.397, 5.483], [1.628, 4.806, 5.411], [1.114, 8.47, 7.578], [5.056, 2.938, 10.101], [7.173, 4.109, 11.565], [8.049, 5.33, 5.856], [6.78, 2.412, 8.308], [0.984, 3.908, 14.102], [6.089, 2.103, 5.792], [2.906, 4.525, 7.707], [4.646, 4.226, 12.37], [0.042, 10.028, 5.779], [9.286, 9.854, 12.32], [4.585, 6.984, 11.977], [6.75, 5.894, 5.05], [2.814, 5.615, 8.919], [5.563, 9.457, 11.933], [1.043, 8.726, 5.986], [5.399, 7.996, 9.638], [2.514, 9.02, 5.426], [9.442, 9.755, 8.112], [0.74, 1.617, 9.271], [4.476, 9.098, 7.33], [3.243, 9.02, 10.759], [7.927, 3.803, 6.364], [3.762, 0.834, 11.712], [8.487, 1.21, 6.561], [0.295, 4.588, 10.117], [2.134, 0.812, 9.615], [0.017, 8.71, 8.736], [0.142, 4.637, 11.705], [3.513, 2.834, 5.77], [1.184, 1.437, 17.496], [10.39, 10.225, 11.303], [0.571, 7.324, 5.325], [4.574, 1.642, 6.143], [4.758, 7.742, 8.164], [5.818, 3.364, 11.527], [10.124, 1.052, 10.33], [5.713, 0.493, 9.902], [6.019, 1.801, 12.254], [0.358, 5.767, 5.764], [0.888, 3.182, 9.583], [0.505, 9.136, 10.199], [5.62, 6.753, 7.226], [9.351, 6.058, 8.29], [1.358, 5.72, 9.622], [9.329, 4.918, 9.443], [4.083, 9.208, 5.749], [3.759, 5.29, 10.191], [0.893, 5.158, 13.128], [9.804, 0.37, 6.983], [9.578, 7.432, 9.063], [4.896, 7.964, 5.025], [0.142, 5.61, 7.385], [4.504, 1.344, 7.748], [1.365, 0.046, 12.039], [2.434, 5.638, 12.6], [0.369, 1.413, 7.688], [4.37, 0.25, 5.325], [3.815, 5.514, 11.796], [9.456, 5.36, 5.029], [0.103, 6.4, 13.72], [3.315, 7.041, 8.33], [2.586, 0.008, 10.96], [5.353, 0.534, 11.488], [8.207, 6.273, 7.176], [3.06, 4.377, 6.084], [7.349, 2.369, 6.772], [6.441, 7.594, 19.222], [9.916, 5.166, 24.919], [6.42, 7.973, 24.974], [8.151, 10.079, 20.845], [1.17, 9.124, 24.543], [9.918, 10.416, 24.92], [8.167, 3.874, 24.548], [1.048, 6.221, 19.298], [1.168, 7.654, 23.153], [1.167, 5.13, 22.961], [2.917, 5.167, 24.915], [8.268, 6.266, 19.309], [9.934, 8.995, 21.255], [2.918, 1.291, 23.445], [8.016, 3.478, 19.265], [8.17, 9.123, 24.548], [6.415, 2.724, 24.975], [6.417, 1.287, 23.45], [1.168, 3.874, 24.543], [8.166, 2.403, 23.162], [4.619, 8.761, 19.217], [2.919, 6.541, 23.445], [8.118, 4.952, 20.801], [4.677, 10.38, 22.962], [2.953, 6.242, 21.293], [2.919, 7.977, 24.97], [4.674, 5.131, 22.963], [4.669, 3.874, 24.545], [2.73, 3.782, 20.605], [2.861, 9.016, 20.976], [1.185, 10.119, 20.812], [8.169, 7.654, 23.159], [6.442, 8.997, 20.927], [6.488, 7.787, 17.348], [8.167, 5.127, 22.965], [2.887, 7.563, 19.203], [9.918, 7.586, 19.8], [3.201, 2.202, 19.483], [4.671, 7.655, 23.157], [9.916, 1.288, 23.448], [2.874, 7.52, 17.325], [6.405, 3.745, 21.198], [10.302, 2.326, 17.591], [8.367, 8.784, 19.244], [8.168, 10.378, 22.965], [6.413, 2.299, 19.814], [6.418, 5.164, 24.922], [9.893, 1.044, 21.203], [6.432, 6.23, 21.24], [1.199, 1.078, 19.209], [1.167, 10.38, 22.961], [9.638, 2.218, 19.499], [9.921, 7.976, 24.971], [4.654, 10.011, 20.822], [4.672, 9.124, 24.546], [1.166, 2.403, 23.154], [1.214, 5.066, 20.896], [8.021, 0.957, 19.287], [6.439, 1.01, 21.358], [10.12, 3.81, 20.618], [6.42, 6.538, 23.449], [4.669, 2.405, 23.156], [9.918, 6.539, 23.447], [6.419, 10.414, 24.924], [2.92, 10.417, 24.914], [4.806, 0.942, 19.311], [2.916, 2.727, 24.969], [4.693, 6.236, 19.25], [4.695, 4.992, 20.785], [2.932, 1.051, 21.224], [9.919, 2.726, 24.972], [9.89, 6.258, 21.367], [2.534, 2.382, 17.568], [4.822, 3.475, 19.235], [1.217, 0.31, 16.415], [10.397, 5.184, 16.532], [8.987, 2.411, 13.022], [1.003, 8.779, 19.246], [1.628, 8.575, 14.408], [8.236, 6.93, 11.956], [4.496, 9.781, 16.647], [8.742, 9.722, 16.545], [4.749, 5.539, 16.428], [2.96, 2.134, 14.311]]}, "structure_after_r2SCAN": {"cell_angstrom": [10.5, 10.5, 30.0], "elements": "Si Si Si O O O O O Si O O O O O O O O O Si O Si O O O Si O O O O O Si O Si O O Si Si O Si Si Si O O O Si O O O Si O O Si O Si Si O O O O O O O O Si O O O Si Si O Si Si Hf O O Hf Hf O Hf O O O O O O Hf O Hf O Hf Hf O O Hf Hf O O O O Hf O O Hf O O O O Hf Hf Hf O Hf O O O O O Hf O O O O O Hf O Hf Hf O Hf O O O Hf O Hf O O O O O Hf O O O O O O Cs Cs O Cs Cs Cs Cs Cs Cs", "tags": "101000110010010110110100101010110101100011110110011011010001100101011000122122212221121222221212122211121121112211112121112121221111222221211121111111111111", "positions_angstrom": [[4.701, 8.308, 11.063], [5.356, 6.507, 5.644], [5.468, 1.797, 8.987], [4.18, 5.397, 5.483], [1.628, 4.806, 5.411], [1.114, 8.47, 7.578], [5.066, 2.896, 10.107], [7.23, 4.033, 11.549], [8.049, 5.33, 5.856], [6.78, 2.412, 8.308], [1.023, 3.829, 14.014], [6.089, 2.103, 5.792], [2.906, 4.525, 7.707], [4.707, 4.214, 12.342], [0.042, 10.028, 5.779], [9.273, 9.854, 12.289], [4.595, 6.958, 11.964], [6.75, 5.894, 5.05], [2.825, 5.611, 8.916], [5.566, 9.428, 11.92], [1.043, 8.726, 5.986], [5.41, 7.98, 9.631], [2.514, 9.02, 5.426], [9.442, 9.755, 8.112], [0.759, 1.607, 9.263], [4.476, 9.098, 7.33], [3.24, 8.975, 10.744], [7.927, 3.803, 6.364], [3.787, 0.8, 11.628], [8.487, 1.21, 6.561], [0.308, 4.565, 10.086], [2.144, 0.776, 9.58], [0.017, 8.71, 8.736], [0.142, 4.596, 11.666], [3.513, 2.834, 5.77], [1.414, 1.265, 17.07], [10.402, 10.222, 11.298], [0.571, 7.324, 5.325], [4.574, 1.642, 6.143], [4.758, 7.742, 8.164], [5.861, 3.315, 11.519], [10.148, 1.053, 10.328], [5.771, 0.464, 9.876], [6.024, 1.755, 12.253], [0.358, 5.767, 5.764], [0.927, 3.174, 9.548], [0.513, 9.13, 10.193], [5.62, 6.753, 7.226], [9.351, 6.058, 8.29], [1.372, 5.71, 9.619], [9.34, 4.898, 9.419], [4.083, 9.208, 5.749], [3.798, 5.265, 10.158], [0.92, 5.097, 13.074], [9.804, 0.37, 6.983], [9.581, 7.43, 9.061], [4.896, 7.964, 5.025], [0.142, 5.61, 7.385], [4.504, 1.344, 7.748], [1.384, 0.03, 12.017], [2.46, 5.57, 12.539], [0.369, 1.413, 7.688], [4.37, 0.25, 5.325], [3.851, 5.477, 11.761], [9.456, 5.36, 5.029], [0.144, 6.347, 13.664], [3.315, 7.041, 8.33], [2.589, -0.03, 10.926], [5.378, 0.5, 11.452], [8.207, 6.273, 7.176], [3.06, 4.377, 6.084], [7.349, 2.369, 6.772], [6.697, 7.377, 18.79], [10.172, 4.952, 24.458], [6.676, 7.759, 24.514], [8.401, 9.875, 20.385], [1.426, 8.91, 24.083], [10.174, 10.202, 24.46], [8.423, 3.66, 24.088], [1.322, 6.037, 18.853], [1.424, 7.44, 22.692], [1.423, 4.916, 22.5], [3.173, 4.952, 24.454], [8.546, 6.056, 18.859], [10.19, 8.79, 20.808], [3.174, 1.076, 22.984], [8.265, 3.28, 18.81], [8.426, 8.909, 24.087], [6.671, 2.51, 24.515], [6.673, 1.073, 22.989], [1.424, 3.66, 24.082], [8.422, 2.189, 22.701], [4.898, 8.564, 18.762], [3.175, 6.326, 22.984], [8.383, 4.744, 20.34], [4.933, 10.166, 22.502], [3.211, 6.042, 20.834], [3.175, 7.762, 24.51], [4.93, 4.916, 22.502], [4.925, 3.66, 24.085], [2.986, 3.587, 20.159], [3.12, 8.821, 20.503], [1.436, 9.921, 20.358], [8.425, 7.439, 22.698], [6.699, 8.789, 20.477], [6.765, 7.512, 16.908], [8.423, 4.913, 22.504], [3.149, 7.378, 18.764], [10.18, 7.403, 19.353], [3.447, 2.01, 19.044], [4.927, 7.44, 22.696], [10.172, 1.074, 22.987], [3.147, 7.359, 16.888], [6.661, 3.537, 20.751], [10.515, 2.121, 17.132], [8.622, 8.582, 18.789], [8.424, 10.164, 22.505], [6.661, 2.105, 19.368], [6.674, 4.95, 24.461], [10.144, 0.838, 20.745], [6.691, 6.025, 20.756], [1.436, 0.893, 18.759], [1.423, 10.165, 22.5], [9.877, 2.006, 19.052], [10.177, 7.762, 24.51], [4.917, 9.819, 20.359], [4.928, 8.91, 24.085], [1.422, 2.189, 22.693], [1.468, 4.868, 20.444], [8.264, 0.756, 18.83], [6.686, 0.798, 20.897], [10.382, 3.613, 20.137], [6.676, 6.324, 22.988], [4.925, 2.191, 22.695], [10.174, 6.325, 22.986], [6.675, 10.2, 24.463], [3.176, 10.203, 24.453], [5.049, 0.749, 18.846], [3.172, 2.512, 24.508], [4.936, 6.03, 18.796], [4.942, 4.786, 20.326], [3.179, 0.848, 20.763], [10.175, 2.512, 24.512], [10.149, 6.052, 20.907], [2.743, 2.238, 17.147], [5.07, 3.281, 18.788], [1.479, 0.142, 15.987], [10.298, 5.026, 16.36], [9.051, 2.37, 13.11], [1.25, 8.601, 18.786], [1.99, 8.331, 14.275], [8.271, 6.872, 11.983], [4.899, 9.591, 16.199], [9.061, 9.439, 16.026], [4.938, 5.298, 16.037], [3.098, 2.128, 14.142]]}, "run_times": ["melt and quench of 2 cells with the learned potential PET-MAD, 64 runs (156 atoms): 2,062 to 5,764 s each on 4 vCPUs (AMD EPYC, Intel Xeon).", "r²SCAN relaxation, 125 runs (156 atoms): 145 to 1,074 s each on 16 vCPUs (AMD EPYC, Intel Xeon).", "HSE06 single point, 4 runs (156 atoms): 440 to 993 s each on 16 vCPUs (AMD EPYC, Intel Xeon)."]}